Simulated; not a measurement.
{"formula": "CuScSe2", "space_group": "P3m1", "property": "spin–orbit splittings at the band edges", "method": {"name": "r²SCAN with spin–orbit coupling", "program": "dft", "known_error": "In our tests on 11 semiconductors with no atom heavier than tellurium, r²SCAN's split-off energies were typically 5% under the measured ones (in Carrier and Wei, arXiv:cond-mat/0403409), while its gaps are usually too narrow, and its spin splittings have had only one test against measurement (Sakano et al., arXiv:1205.3005)."}, "notes": ["The bands, and so the gap, were made self-consistent with spin–orbit coupling, with no atom moved.", "The remaining notes are on the crystal's structure and ground state.", "r²SCAN puts Cu's and Ag's filled d levels too high, so such a compound's gap is typically 0.6 to 1.1 eV too narrow, and can close."], "caution": "Some of these results are doubtful; see the notes after them.", "structure": {"cell": {"a": 3.916, "c": 6.296}, "sites": [["Cu", "1a", 0, 0, 0], ["Sc", "1b", "1/3", "2/3", 0.3947], ["Se", "1a", 0, 0, 0.6207], ["Se", "1c", "2/3", "1/3", 0.1353]], "relaxed_in": "r²SCAN", "starting_structure": "a calculated one from the Materials Project"}, "values": {"r²SCAN_gap_without_the_coupling_eV": 0.86, "r²SCAN_gap_with_the_coupling_eV": 0.8, "valence_top_at": "Γ", "conduction_bottom_at": "L", "valence_split_off_energy_eV": 0.21, "valence_spin_splitting_meV": 0, "valence_spin_splitting_coefficient_α_eV_Å": 0.08, "conduction_spin_splitting_meV": 0, "conduction_spin_splitting_coefficient_α_eV_Å": "under 0.05"}, "ground_state": {"method": "r²SCAN", "program": "dft", "energy_above_hull_meV_per_atom": 12, "magnetic_order": "none"}, "notes_on_the_results": {"notes": ["r²SCAN's gap with the coupling, 0.80 eV, is well under HSE06's with spin–orbit coupling, 1.50, which can make the spin splittings many times too large.", "Without the coupling, the valence edge at Γ has three levels within 104 meV. With it, the second pair of levels there lies 45 meV lower than the first, and the third 251 meV lower. That fits one threefold level which the crystal field has split, with a split-off energy of 209 meV, though the levels' orbitals weren't examined.", "Without the coupling, the conduction edge isn't a threefold level that lies clear of the other bands, so it gets no split-off energy.", "Spins at the valence edge: the band's two branches lie within 1 meV of each other. Near Γ they part by 2αk, with a linear coefficient α of 0.08 eV Å along [0 0 1] and next to nothing across it. The two branches carry next to no spin.", "Spins at the conduction edge: the band's two branches lie within 1 meV of each other. Near L they have no splitting that is linear in k, or one with a coefficient under 0.05 eV Å. The fit gives about 0.044, which is too small to be resolved here.", "The remaining notes are on the crystal's structure and ground state.", "The crystal lies 12 meV per atom above another structure of this formula, one from the Materials Project in space group C2/m."]}, "run_times": {"this_property": ["r²SCAN+SOC single point with band energies (4 atoms, 240 k-points, with a search for the band edges over many further k-points): 10 s on 16 vCPUs (AMD EPYC)."]}}